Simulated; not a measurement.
{"case": "Sb in place of Si at the interface of C54-TiSi₂(010) on Si(001)", "method": "The results below are calculated by density functional theory, and not measured. Each follows the name of its functional. The learned potential PET-MAD relaxed 263 starting structures. From its lowest, undistorted sites and displacements of the best, r²SCAN in our DFT code (PAW, 500 eV, Gaussian smearing of 0.1 eV) relaxed 25 to 0.02 eV/Å on a shifted 3×3 k-mesh, and gave the listed sites' values on 5×5. The slab has a dipole correction. Its two ends are held, at the distance that PET-MAD's relaxation or else the clean cell gave, unless r²SCAN's stress across it was over 0.3 GPa and so reset that. HSE06, also in our DFT code, ran on the whole cell at r²SCAN's structures. Its value is its difference from r²SCAN on 3×3, added to r²SCAN's. Taking that on 2×2 instead moves the energies and shifts that are given by up to 0.05 eV. For 5 of HSE06's sites our DFT code warned that a state with a gap or unpaired electrons might lie lower, which wasn't pursued. Band edges are the bulk crystal's in the same functional, placed in the cell by the potential at its atoms. For the lower density, only each region's lowest site, and any undistorted rival of a distorted one, were relaxed again by r²SCAN in a wider cell, with spin where they had it and values on 3×3. The meshes leave a change of under about 0.03 eV between the densities unresolved. A site has spin only where a moment is given. Nothing has spin–orbit coupling.", "check_against_measurements": "This method failed its check against measurements: r²SCAN missed 14 segregation and partition energies at silicides and germanides by 0.46 eV (root mean square), against 0.28 eV for guessing zero, though nearly all of those rest on one study each and about half weren't at equilibrium. Its shifts at the lowest site missed 22 measured changes in the effective barrier, mostly at unknown densities of dopant, by 0.26 eV, against 0.29 eV for guessing no change, and had the right sign for only 11 of the 15 that were 0.1 eV or more. No measurement tested the segregation energy from the semiconductor's interior, which site is lowest, the barriers themselves, or any value in HSE06 or at the lower density.", "numerical_checks": "In 24 cases at contacts, r²SCAN single points in VASP came within 0.08 eV of our DFT code's for one segregation energy each and any shift, and a finer k-mesh moved those by up to 0.04 eV. A longer search found no lower site for that energy but for a form of Se in Si that only a dense sheet can take. A slab thinner by a fifth moved four dopants' energies at one contact by up to 0.07 eV from the semiconductor's interior and 0.13 eV from the metal's.", "limits": "This is one ordered interface at 0 K, with one dopant atom in each cell. It has no steps, dislocations, vacancies, clusters or second phases, which can dominate a real sample, and nothing tests whether so much of the dopant would dissolve.", "interface": "Calculated figures here are r²SCAN's, unless another method is named. C54-TiSi₂ (space group Fddd, with a = 8.23, b = 4.78 and c = 8.52 Å before straining) is laid with its (010) face on Si(001), and its [1 0 0] direction along the semiconductor's [3 1 0]. The semiconductor has r²SCAN's own lattice, and the contact is strained to fit it, by +4.6% along that direction and +1.0% across it. That leaves it under a mean tension of 5.6 GPa, which a relaxed film lacks. That stress lowers a dopant's energy inside the contact by about 0.17 eV for each 5 Å³ that it adds, and does the opposite for one that shrinks the crystal. This orientation was picked because it fits a small cell, and needn't be the one in which a real film grows. The Si ends in a plane of 5 Si, with 1 bond between those atoms. The next plane has 1 Ti, and the one over it 4 Si and 2 Ti. The bonds from the semiconductor to the contact, up to 1.2 times the sum of the covalent radii, are 18 Si–Ti of 2.52 to 3.15 Å and 6 Si–Si of 2.41 to 2.45 Å. The slab has 29 Å of the semiconductor under 17 Å of the contact. The contact's far face is held on the strained crystal's sites, and is bare. The clean slab is calculated without spin, though r²SCAN would give that face moments of up to 0.5 μB an atom. Hydrogen closes every bond of the semiconductor's far face. The learned potential PET-MAD searched over where each crystal ends and how the two lie, with single atoms of Ti and Si added or removed, and r²SCAN relaxed 10 of its lowest structures. The lowest of those was taken. Short anneals with that potential then found no lower arrangement of the same atoms. The search may have missed a lower structure, and kept only abrupt ones, so any mixing or further reaction of the two crystals is left out. The structure wasn't compared with a measured one.", "definitions": "The segregation energy is that of the cell with Sb on the lowest site found at the interface, less that with it on the lowest found in one side's interior, both in place of Si. It is negative where the dopant prefers the interface, which reaches from about 3.4 Å under the boundary to 4.2 Å over it. The boundary is the height at which Si, below, meets C54-TiSi₂. The energies in sites count from that lowest site at the interface. Every cell is neutral and has one dopant, so in an interior too the dopants form a sheet. Its carriers can pass to the other side, 1 to 2 nm away, so that reference isn't a bulk crystal's at a set Fermi level. The shift is the doped cell's barrier for electrons less the clean cell's, from the electrostatic potential at the deep atoms of each side, so that it includes any band bending in the first 1 to 2 nm. The barrier for holes changes by as much the other way. A barrier lies between the Fermi level and a band edge of bulk Si, and is negative where the Fermi level is in that band. Sb was also tried in place of Ti or as an interstitial, with DFT only where the potential put that near the lowest. Sites that replace different atoms are compared at the chemical potentials that the crystals Si and TiSi₂ set.", "warnings": ["In r²SCAN the fit leaves C54-TiSi₂ under a mean tension of 5.6 GPa, which can move a misfitting dopant's energy there by tenths of an eV from a relaxed film's.", "Some of these results are doubtful; see the notes after them."], "dopant_density_in_1e14_per_cm2": 1.35, "segregation_energy_eV": {"from the interior of Si": {"r2SCAN": -0.91, "HSE06": -1.08}, "from the interior of C54-TiSi₂": {"r2SCAN": -0.49, "HSE06": -0.54}}, "electron_barrier_shift_eV": {"r2SCAN": -0.1, "HSE06": -0.12}, "lowest_site_at_the_interface": {"relaxed_in": "r2SCAN", "place": "the second atomic layer of Si", "sort": "in place of Si", "height_over_the_boundary_A": -1.2, "neighbours": "4 Si at 2.59 to 2.85 Å and 1 Ti at 2.97 Å", "replaces_atom": 109, "largest_move_of_another_atom_A": 0.7}, "partition_energy_eV": {"inside C54-TiSi₂ less inside Si": {"r2SCAN": -0.42, "HSE06": -0.54}}, "barriers_eV": {"r2SCAN": {"clean": {"for electrons": 0.27, "for holes": 0.51}, "doped": {"for electrons": 0.17, "for holes": 0.61}}, "HSE06": {"clean": {"for electrons": 0.38, "for holes": 0.77}, "doped": {"for electrons": 0.26, "for holes": 0.89}}}, "at_a_lower_density_in_r2SCAN": {"dopant_density_in_1e14_per_cm2": 0.67, "segregation_energy_eV": {"from the interior of Si": -0.85, "from the interior of C54-TiSi₂": -0.46}, "electron_barrier_shift_eV": -0.04, "neighbours_at_the_interface": "4 Si at 2.59 to 2.80 Å and 1 Ti at 2.92 Å"}, "sites": [{"relaxed_in": "r2SCAN", "place": "the interior of Si", "sort": "in place of Si", "height_over_the_boundary_A": -15.0, "neighbours": "4 Si at 2.57 Å", "replaces_atom": 53, "counts_as_the_interface": false, "energy_eV": {"r2SCAN": 0.91, "HSE06": 1.08}, "raises_the_upper_ends_levels_against_the_lowers_by_eV": {"r2SCAN": 0.35}}, {"relaxed_in": "r2SCAN", "place": "the seventh atomic layer of Si", "sort": "in place of Si", "height_over_the_boundary_A": -8.2, "neighbours": "4 Si at 2.57 Å", "replaces_atom": 94, "counts_as_the_interface": false, "energy_eV": {"r2SCAN": 0.78}, "raises_the_upper_ends_levels_against_the_lowers_by_eV": {"r2SCAN": 0.31}}, {"relaxed_in": "r2SCAN", "place": "the third atomic layer of Si", "sort": "in place of Si", "height_over_the_boundary_A": -2.7, "neighbours": "3 Si at 2.55 to 2.64 Å and 1 Ti at 2.80 Å", "replaces_atom": 108, "largest_move_of_another_atom_A": 0.9, "counts_as_the_interface": true, "energy_eV": {"r2SCAN": 0.14, "HSE06": 0.15}, "electron_barrier_shift_eV": {"r2SCAN": -0.09, "HSE06": -0.11}}, {"relaxed_in": "r2SCAN", "place": "the second atomic layer of Si", "sort": "in place of Si", "height_over_the_boundary_A": -1.2, "neighbours": "4 Si at 2.59 to 2.85 Å and 1 Ti at 2.97 Å", "replaces_atom": 109, "largest_move_of_another_atom_A": 0.7, "counts_as_the_interface": true, "energy_eV": {"r2SCAN": 0.0, "HSE06": 0.0}, "electron_barrier_shift_eV": {"r2SCAN": -0.1, "HSE06": -0.12}}, {"relaxed_in": "r2SCAN", "place": "the first atomic layer of Si", "sort": "in place of Si", "height_over_the_boundary_A": -0.2, "neighbours": "3 Si at 2.51 to 2.80 Å and 3 Ti at 2.81 to 3.00 Å", "replaces_atom": 120, "counts_as_the_interface": true, "energy_eV": {"r2SCAN": 0.14}, "electron_barrier_shift_eV": {"r2SCAN": -0.06}}, {"relaxed_in": "r2SCAN", "place": "the second atomic layer of C54-TiSi₂", "sort": "in place of Si", "height_over_the_boundary_A": 1.0, "neighbours": "3 Si at 2.62 to 2.83 Å and 3 Ti at 2.76 to 2.90 Å", "replaces_atom": 123, "counts_as_the_interface": true, "energy_eV": {"r2SCAN": 0.09, "HSE06": 0.1}, "electron_barrier_shift_eV": {"r2SCAN": 0.0, "HSE06": 0.0}}, {"relaxed_in": "r2SCAN", "place": "the interior of C54-TiSi₂", "sort": "in place of Si", "height_over_the_boundary_A": 7.2, "neighbours": "5 Ti at 2.64 to 2.94 Å and 3 Si at 2.67 to 2.89 Å", "replaces_atom": 180, "counts_as_the_interface": false, "energy_eV": {"r2SCAN": 0.58}}, {"relaxed_in": "r2SCAN", "place": "the interior of C54-TiSi₂", "sort": "in place of Si", "height_over_the_boundary_A": 9.6, "neighbours": "5 Ti at 2.65 to 2.93 Å and 3 Si at 2.71 to 2.90 Å", "replaces_atom": 159, "counts_as_the_interface": false, "energy_eV": {"r2SCAN": 0.49, "HSE06": 0.54}}], "change_in_an_electrons_potential_energy": {"about": "In r²SCAN, with the dopant on that lowest site: the median over the other atoms in slices of 4 Å, against the deep atoms of Si.", "height_over_the_boundary_A": [-29, -26, -22, -18, -14, -10, -6, -2, 2, 6, 10, 14, 17], "eV": [0.0, 0.0, 0.0, 0.0, 0.0, 0.0, -0.01, 0.01, 0.12, 0.1, 0.1, 0.1, 0.1]}, "structures": {"about": "Cartesian positions in Å, both relaxed in r²SCAN. The doped one has the lowest site at the interface, and began from PET-MAD's relaxed structure. Atoms count from 1.", "cell": [[3.8496, 7.6993, 0.0], [-7.6993, 3.8496, 0.0], [0.0, 0.0, 59.586]], "boundary_z": 36.43, "held_atoms": [1, 2, 9, 10, 17, 18, 25, 26, 33, 34, 41, 42, 43, 44, 45, 46, 47, 48, 49, 50, 173, 174, 175, 176, 177, 178, 200, 201, 202, 203, 204, 205], "clean": ["Si -3.531 3.839 7.873", "Si -3.879 5.763 9.159", "Si -1.948 1.913 10.519", "Si -1.911 3.838 11.879", "Si -3.836 11.537 13.239", "Si 0.011 1.913 14.600", "Si -1.914 9.612 15.961", "Si -5.763 3.837 17.322", "Si -3.531 7.689 7.875", "Si -3.879 9.614 9.160", "Si -1.949 5.763 10.519", "Si -1.911 7.688 11.878", "Si 0.014 3.838 13.239", "Si 0.011 5.762 14.600", "Si -5.763 5.762 15.961", "Si -5.763 7.687 17.322", "Si -7.380 3.839 7.875", "Si -0.028 1.913 9.161", "Si -1.948 9.613 10.519", "Si -5.760 3.838 11.879", "Si 0.014 7.687 13.239", "Si 0.011 9.612 14.600", "Si 1.936 5.762 15.961", "Si 1.936 7.686 17.322", "Si 0.321 3.838 7.875", "Si -0.029 5.763 9.159", "Si -5.798 5.763 10.520", "Si -5.761 7.688 11.879", "Si -3.836 3.838 13.240", "Si -3.839 5.763 14.600", "Si -1.914 1.912 15.961", "Si -1.913 3.837 17.321", "Si 0.317 7.688 7.872", "Si -0.027 9.613 9.159", "Si 1.900 5.764 10.519", "Si 1.938 7.688 11.879", "Si -3.836 7.688 13.239", "Si -3.838 9.612 14.600", "Si -1.914 5.762 15.961", "Si -1.913 7.687 17.322", "H -2.058 3.840 7.670", "H -4.098 3.837 6.500", "H -4.095 7.688 6.501", "H -2.058 7.689 7.674", "H -5.907 3.838 7.671", "H 3.602 7.690 6.502", "H -0.246 3.837 6.502", "H 1.794 3.838 7.672", "H 1.790 7.686 7.668", "H -0.251 7.690 6.500", "Si 0.012 7.686 18.684", "Si 0.012 9.612 20.044", "Si 1.936 5.760 21.405", "Si 1.936 7.684 22.766", "Si -3.835 7.686 24.127", "Si -3.837 9.610 25.489", "Si -1.905 5.751 26.850", "Si -1.908 7.671 28.208", "Si 0.021 3.839 29.586", "Si -3.837 3.837 18.683", "Si -3.837 5.761 20.044", "Si -1.913 1.911 21.406", "Si -1.912 3.836 22.767", "Si -3.840 11.534 24.127", "Si 0.008 1.909 25.487", "Si -1.916 9.605 26.854", "Si -5.755 3.841 28.201", "Si 0.012 7.683 29.579", "Si -3.838 7.686 18.683", "Si -3.838 9.611 20.044", "Si -1.913 5.761 21.406", "Si -1.911 7.687 22.766", "Si 0.015 3.834 24.127", "Si 0.018 5.758 25.489", "Si -5.761 5.760 26.838", "Si -5.768 7.680 28.202", "Si -3.844 3.828 29.583", "Si -3.838 11.536 18.683", "Si 0.012 1.912 20.044", "Si -1.912 9.611 21.405", "Si -5.764 3.837 22.766", "Si 0.012 7.685 24.130", "Si 0.008 9.612 25.489", "Si 1.941 5.765 26.854", "Si 1.934 7.698 28.210", "Si -3.843 7.651 29.551", "Si 0.011 3.836 18.683", "Si 0.012 5.761 20.044", "Si -5.762 5.761 21.404", "Si -5.760 7.684 22.766", "Si -3.839 3.836 24.126", "Si -3.831 5.761 25.487", "Si -1.919 1.918 26.850", "Si -1.911 3.834 28.227", "Si -7.679 3.871 29.552", "Si 0.011 5.763 30.950", "Si -5.757 5.755 32.384", "Si -5.655 7.774 33.661", "Si -3.944 3.662 35.020", "Si -4.582 5.644 36.228", "Si 0.014 9.603 30.949", "Si 1.999 5.780 32.226", "Si 2.007 7.657 33.621", "Si -3.801 7.712 35.158", "Si -3.839 9.612 36.748", "Si -3.857 5.744 30.957", "Si -1.898 1.907 32.310", "Si -1.922 3.835 33.662", "Si 3.833 7.658 35.160", "Si 0.685 2.072 36.230", "Si -3.834 9.611 30.833", "Si -1.931 5.760 32.307", "Si -1.978 7.708 33.617", "Si 0.112 4.029 34.951", "Si -0.353 5.997 36.362", "Si 0.034 1.926 30.965", "Si -1.970 9.592 32.232", "Si -5.851 3.742 33.677", "Si 0.014 7.683 34.804", "Si 0.394 9.356 36.374", "Ti -2.752 6.849 37.665", "Ti -5.762 5.777 38.760", "Si 1.625 6.012 37.725", "Si -0.051 3.373 38.125", "Si -2.544 2.439 38.929", "Si -1.269 5.300 38.936", "Ti -4.808 2.893 40.024", "Ti -3.836 9.631 41.186", "Si -0.351 2.052 40.127", "Si 2.253 7.442 40.070", "Si -0.561 6.504 41.273", "Si 0.587 8.920 41.274", "Ti -2.869 6.760 42.425", "Si 1.619 6.043 42.448", "Si 0.325 3.584 42.434", "Ti -1.080 0.867 37.678", "Ti 0.019 7.718 38.804", "Si -3.754 4.366 38.090", "Si -1.603 9.394 37.723", "Si -4.512 8.205 38.916", "Si -3.165 11.054 38.918", "Ti 0.992 4.835 40.039", "Ti -1.911 3.861 41.201", "Si -2.228 7.977 40.060", "Si -3.476 5.657 40.122", "Si -6.337 4.548 41.267", "Si -5.185 7.016 41.266", "Ti -0.953 0.960 42.428", "Si -4.145 4.136 42.434", "Si -1.593 9.377 42.445", "Ti -1.884 3.823 36.472", "Ti -5.761 5.784 43.600", "Si -2.524 2.618 43.611", "Si -1.297 5.104 43.611", "Ti -4.798 2.901 44.789", "Ti -3.836 9.634 45.983", "Si -0.323 2.212 44.799", "Si 2.271 7.431 44.808", "Si -0.603 6.457 45.992", "Si 0.631 8.962 45.993", "Ti -2.872 6.744 47.177", "Ti -5.760 5.784 48.353", "Si 1.600 6.068 47.183", "Si 0.354 3.576 47.178", "Si -2.526 2.635 48.361", "Si -1.295 5.084 48.361", "Ti -4.799 2.898 49.555", "Ti -3.835 9.633 50.735", "Si -0.326 2.189 49.562", "Si 2.277 7.450 49.563", "Si -0.602 6.476 50.767", "Si 0.631 8.942 50.768", "Ti -2.873 6.745 51.897", "Ti -5.760 5.783 53.086", "Si 1.596 6.060 51.897", "Si 0.357 3.582 51.898", "Si -2.529 2.619 53.086", "Si -1.290 5.097 53.085", "Ti 0.013 7.712 43.602", "Si -4.449 8.388 43.618", "Si -3.224 10.879 43.618", "Ti 0.976 4.818 44.790", "Ti -1.911 3.860 45.987", "Si -2.244 7.988 44.808", "Si -3.498 5.507 44.798", "Si -6.380 4.536 45.990", "Si -5.141 7.033 45.989", "Ti -0.950 0.975 47.177", "Ti 0.014 7.709 48.352", "Si -4.176 4.143 47.178", "Si -1.573 9.350 47.183", "Si -4.449 8.405 48.363", "Si -3.222 10.862 48.363", "Ti 0.977 4.819 49.555", "Ti -1.911 3.859 50.736", "Si -2.249 7.967 49.563", "Si -3.495 5.529 49.562", "Si -6.375 4.555 50.769", "Si -5.145 7.012 50.770", "Ti -0.948 0.971 51.897", "Ti 0.014 7.708 53.086", "Si -4.179 4.135 51.897", "Si -1.568 9.356 51.898", "Si -4.454 8.393 53.086", "Si -3.215 10.872 53.085"], "doped": ["Si -3.531 3.839 7.755", "Si -3.879 5.763 9.041", "Si -1.950 1.900 10.402", "Si -1.916 3.822 11.762", "Si -3.841 11.511 13.123", "Si 0.003 1.883 14.484", "Si -1.923 9.572 15.846", "Si -5.774 3.794 17.208", "Si -3.531 7.689 7.757", "Si -3.879 9.614 9.042", "Si -1.950 5.750 10.401", "Si -1.916 7.672 11.761", "Si 0.008 3.812 13.123", "Si 0.003 5.733 14.484", "Si -5.772 5.723 15.846", "Si -5.774 7.644 17.208", "Si -7.380 3.839 7.756", "Si -0.028 1.913 9.043", "Si -1.949 9.600 10.401", "Si -5.765 3.821 11.762", "Si 0.008 7.661 13.123", "Si 0.003 9.583 14.485", "Si 1.927 5.723 15.846", "Si 1.925 7.644 17.208", "Si 0.321 3.838 7.757", "Si -0.029 5.763 9.041", "Si -5.799 5.750 10.402", "Si -5.765 7.672 11.762", "Si -3.841 3.812 13.123", "Si -3.847 5.733 14.484", "Si -1.922 1.873 15.846", "Si -1.925 3.794 17.207", "Si 0.317 7.688 7.754", "Si -0.027 9.613 9.041", "Si 1.899 5.751 10.402", "Si 1.934 7.672 11.762", "Si -3.841 7.662 13.123", "Si -3.847 9.583 14.485", "Si -1.923 5.723 15.846", "Si -1.925 7.644 17.208", "H -2.058 3.840 7.552", "H -4.098 3.837 6.382", "H -4.095 7.688 6.383", "H -2.058 7.689 7.556", "H -5.907 3.838 7.553", "H 3.602 7.690 6.384", "H -0.246 3.837 6.384", "H 1.794 3.838 7.553", "H 1.790 7.686 7.549", "H -0.251 7.690 6.382", "Si 0.000 7.634 18.570", "Si -0.003 9.556 19.931", "Si 1.920 5.694 21.294", "Si 1.917 7.616 22.656", "Si -3.854 7.607 24.016", "Si -3.859 9.527 25.379", "Si -1.927 5.657 26.742", "Si -1.928 7.579 28.097", "Si -0.013 3.716 29.465", "Si -3.850 3.784 18.569", "Si -3.853 5.705 19.930", "Si -1.929 1.845 21.294", "Si -1.931 3.767 22.655", "Si -3.859 11.455 24.017", "Si -0.015 1.828 25.378", "Si -1.939 9.517 26.745", "Si -5.784 3.753 28.094", "Si -0.013 7.570 29.475", "Si -3.850 7.634 18.570", "Si -3.853 9.555 19.932", "Si -1.929 5.695 21.292", "Si -1.930 7.617 22.653", "Si -0.005 3.756 24.016", "Si -0.004 5.676 25.380", "Si -5.783 5.672 26.727", "Si -5.790 7.585 28.096", "Si -3.876 3.729 29.474", "Si -3.850 11.483 18.570", "Si -0.004 1.856 19.931", "Si -1.928 9.546 21.293", "Si -5.782 3.768 22.654", "Si -0.009 7.605 24.018", "Si -0.017 9.529 25.376", "Si 1.920 5.671 26.746", "Si 1.909 7.599 28.106", "Si -3.859 7.556 29.443", "Si -0.001 3.784 18.569", "Si -0.003 5.705 19.931", "Si -5.778 5.695 21.292", "Si -5.779 7.615 22.655", "Si -3.858 3.758 24.015", "Si -3.852 5.679 25.376", "Si -1.947 1.819 26.737", "Si -1.944 3.730 28.112", "Si -7.705 3.774 29.453", "Si -0.039 5.625 30.827", "Si -5.767 5.656 32.280", "Si -5.671 7.657 33.577", "Si -3.957 3.575 35.091", "Si -4.742 5.547 36.175", "Si -0.016 9.497 30.834", "Si 1.950 5.616 32.079", "Si 1.836 7.512 33.404", "Si -3.806 7.449 35.066", "Si -3.847 9.152 36.772", "Si -3.876 5.647 30.848", "Si -1.941 1.825 32.214", "Si -1.961 3.726 33.629", "Sb 3.747 7.415 35.142", "Si 0.583 2.211 36.340", "Si -3.852 9.513 30.732", "Si -1.962 5.626 32.217", "Si -1.997 7.572 33.527", "Si 0.079 4.035 34.807", "Si -0.390 5.957 36.348", "Si 0.005 1.822 30.877", "Si -1.986 9.466 32.137", "Si -5.735 3.634 33.548", "Si -0.034 7.608 34.753", "Si 0.409 9.257 36.352", "Ti -2.750 6.808 37.617", "Ti -5.737 5.813 38.745", "Si 1.690 6.048 37.699", "Si 0.462 3.926 37.906", "Si -2.465 2.551 38.930", "Si -1.265 5.227 38.973", "Ti -4.806 2.931 39.973", "Ti -3.816 9.667 41.170", "Si -0.286 2.234 40.035", "Si 2.276 7.511 40.080", "Si -0.552 6.534 41.278", "Si 0.616 8.983 41.258", "Ti -2.858 6.793 42.422", "Si 1.644 6.107 42.454", "Si 0.334 3.621 42.448", "Ti -1.127 0.928 37.657", "Ti 0.065 7.784 38.800", "Si -3.723 4.387 38.011", "Si -1.626 9.361 37.703", "Si -4.445 8.144 39.000", "Si -3.178 11.111 38.858", "Ti 1.044 4.913 40.087", "Ti -1.905 3.900 41.220", "Si -2.178 8.009 40.054", "Si -3.486 5.646 40.121", "Si -6.356 4.588 41.220", "Si -5.179 7.025 41.287", "Ti -0.932 1.024 42.411", "Si -4.162 4.155 42.426", "Si -1.583 9.414 42.435", "Ti -1.734 3.706 36.501", "Ti -5.756 5.813 43.595", "Si -2.519 2.655 43.611", "Si -1.284 5.149 43.619", "Ti -4.794 2.931 44.782", "Ti -3.834 9.665 45.979", "Si -0.316 2.249 44.798", "Si 2.280 7.469 44.801", "Si -0.600 6.489 45.986", "Si 0.635 8.990 45.991", "Ti -2.868 6.768 47.174", "Ti -5.760 5.806 48.350", "Si 1.601 6.091 47.179", "Si 0.361 3.602 47.170", "Si -2.523 2.656 48.358", "Si -1.292 5.106 48.358", "Ti -4.797 2.908 49.554", "Ti -3.835 9.647 50.733", "Si -0.323 2.207 49.562", "Si 2.279 7.464 49.557", "Si -0.600 6.488 50.765", "Si 0.634 8.956 50.769", "Ti -2.873 6.745 51.897", "Ti -5.760 5.783 53.086", "Si 1.596 6.060 51.897", "Si 0.357 3.582 51.898", "Si -2.529 2.619 53.086", "Si -1.290 5.097 53.085", "Ti 0.020 7.756 43.600", "Si -4.440 8.420 43.610", "Si -3.219 10.922 43.606", "Ti 0.989 4.854 44.794", "Ti -1.910 3.888 45.987", "Si -2.243 8.018 44.799", "Si -3.493 5.538 44.790", "Si -6.376 4.562 45.985", "Si -5.136 7.060 45.985", "Ti -0.943 0.999 47.174", "Ti 0.014 7.734 48.350", "Si -4.173 4.168 47.176", "Si -1.573 9.371 47.176", "Si -4.448 8.426 48.358", "Si -3.218 10.883 48.359", "Ti 0.980 4.832 49.555", "Ti -1.909 3.875 50.734", "Si -2.248 7.981 49.562", "Si -3.496 5.541 49.559", "Si -6.373 4.564 50.766", "Si -5.142 7.025 50.772", "Ti -0.948 0.971 51.897", "Ti 0.014 7.708 53.086", "Si -4.179 4.135 51.897", "Si -1.568 9.356 51.898", "Si -4.454 8.393 53.086", "Si -3.215 10.872 53.085"]}, "notes_on_the_results": {"warnings": ["In r²SCAN a site about halfway to the interior of Si differs from the like site there by −0.13 eV, so that reference depends on its depth or its neighbours."]}, "run_times": ["r²SCAN relaxation in our DFT code, 30 runs (205 atoms): 275 to 804 s each on 16 vCPUs (AMD EPYC).", "search of the dopant's sites with the learned potential PET-MAD (205 atoms): 892 s on 16 vCPUs (AMD EPYC).", "r²SCAN single point in our DFT code, 21 runs (205 atoms): 71 to 671 s each on 16 vCPUs (AMD EPYC).", "run in our DFT code that needed a larger machine, 3 runs (205 atoms): 653 to 876 s each on 16 vCPUs (AMD EPYC).", "r²SCAN single point in our DFT code, 8 runs (205 to 410 atoms): 261 to 699 s each on 32 vCPUs (AMD EPYC).", "HSE06 single point in our DFT code, 12 runs (205 atoms): 201 to 643 s each on 32 vCPUs (AMD EPYC).", "r²SCAN relaxation in our DFT code, 5 runs (410 atoms): 339 to 658 s each on 32 vCPUs (AMD EPYC).", "r²SCAN band edges of a bulk crystal in our DFT code, 2 runs (2 atoms): 5 s each on 16 vCPUs (AMD EPYC).", "HSE06 band edges of a bulk crystal in our DFT code (2 atoms): 7 s on 16 vCPUs (AMD EPYC)."]}